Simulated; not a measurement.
{"reaction": "HfBr(NMe2)3 → HfBr(NMe2)2 + NMe2", "what": "Loss of NMe2 from bromotris(dimethylamido)hafnium as a radical, in the gas", "ligands": {"NMe2": "dimethylamido"}, "about": "Each species is calculated as one uncharged molecule in vacuum, in its lowest form found, whatever its form in a real solid, liquid or vapour. Molecules are chosen to fill series, and some have never been made.", "series": ["Loss of NMe2 from MBr(NMe2)3 as a radical, in the gas", "Loss of X from HfBrX3 as a radical, in the gas", "Loss of NMe2 from Hf(NMe2)3Z as a radical, in the gas"], "method": {"program": "The DFT code, in Gaussian basis sets, with all electrons and scalar relativity (X2C).", "structures": "Shapes, conformers and spins were searched with the learned potential OrbMol-v2. The lowest few of each spin were then relaxed in PBE0-D3(BJ), which also gave the harmonic vibrations. That used x2c-TZVPPall on C and H, and the energies' basis on other atoms.", "energies": "Single points on those structures, each with a search for lower electronic states, in x2c-TZVPPall (quadruple zeta from K on) with added diffuse functions, and with no counterpoise correction. Open shells are unrestricted, and so is a singlet where that lowers it. Each species has the spin that is lowest in ωB97M-V, which is the main method. ωB97M(2) is a double hybrid. Its second-order term can fail badly for a partly filled d shell, above all in the first row.", "CCSD(T)": "On restricted Hartree–Fock orbitals, in x2c-TZVPPall, plus MP2's change on going to x2c-QZVPPall with added diffuse functions. Hf to Hg instead have cc-pwCVTZ-PP and cc-pwCVQZ-PP, with core potentials. The valence is correlated, with any shells just under it, and the rest is frozen. It isn't extrapolated to a complete basis.", "thermal_terms": "An ideal gas at 1 bar, of rigid rotors with PBE0-D3(BJ)'s unscaled harmonic vibrations. The entropy of modes under about 100 cm⁻¹ is damped by Grimme's formula. Only one conformer counts, so entropies and free energies of floppy molecules are rough. All the methods share these terms, and the spin–orbit shift.", "charges_and_bond_orders": "Intrinsic charges and spin populations come from the DFT code's own form of intrinsic atomic orbitals, and bond orders are Wiberg–Mayer indices in similar orbitals.", "spin_orbit_coupling": "Its shift is that of self-consistent two-component PBE0, in a triple-zeta basis with spin–orbit core potentials on heavy atoms. A light degenerate radical has its first-order lowering instead, and a free F, Cl or Br atom has its hydride's shift plus that lowering (an atom's from the DFT code's built-in PBE atom)."}, "check_against_measurements": "This reaction counts as unchecked, as the check had too few cases like it. On 30 measured transition metals' bond enthalpies (nearly all to F, Cl or methyl, and none of them to Zr or Hf), ωB97M-V is off by a mean of 18 kJ/mol (4.8%), and passes the marks that were set beforehand.", "check_of_the_search": "Of 139 random reactions that were searched again, with 2.5 times the effort and other random starts, 0 of 263 species and 2 of 32 saddles came out over 4 kJ/mol lower. The largest fall in a barrier was 41 kJ/mol (13%). The reaction enthalpies moved by a mean of 0.1 kJ/mol (0.04%). That leaves out 1 whose repeat hadn't ended.", "products_less_reactants": {"enthalpy_at_298_K_kJ_per_mol": {"ωB97M-V": 405.2, "PBE0-D3(BJ)": 387.7, "r²SCAN-D4": 378.7, "ωB97M(2)": 412.9, "CCSD(T)": 411.9}, "agreement": "The 5 values agree on its sign. They span 34 kJ/mol, or 8% of ωB97M-V's.", "its_parts_kJ_per_mol": {"ωB97M-V electronic energy": 415.1, "spin–orbit shift": 0.1, "PBE0-D3(BJ) zero-point energy": -11.7, "heating to 298 K": 1.8}, "PBE0-D3(BJ)_entropy_at_298_K_J_per_mol_K": 206, "ωB97M-V_Gibbs_energy_at_1_bar_kJ_per_mol": {"298 K": 344, "500 K": 301, "700 K": 259}, "D3(BJ)_dispersion's_part_of_PBE0's_value_kJ_per_mol": 20.5}, "the_broken_bond_in_PBE0-D3(BJ)": {"ligand": "NMe2", "distances_Å": {"Hf–N": 2.007}, "bond_order": 1.03, "relaxed_force_constant_N_per_m": 330, "ligand's_intrinsic_charge_e": -0.27, "ligand's_Bader_charge_e": -0.56, "electronic_energy_to_part_the_unrelaxed_fragments_kJ_per_mol": 421, "their_relaxation_afterwards_kJ_per_mol": {"the rest": -22, "the ligand": -2}}, "ceilings_on_the_rate": {"method": "A rough ceiling, as no path was searched: the equilibrium constant, times the rate at which the two products would rejoin if every collision of hard spheres 5 Å across did so, and at most kT/h. A barrier to rejoining, a change of spin or the need to line up makes the real rate lower, perhaps by powers of ten. It's the forward rate alone, in the high-pressure limit, so a small molecule at a reactor's pressure can be far slower, and a surface far faster. The rates aren't checked against measurements, and an error of 10 kJ/mol changes one 8-fold at 300 °C. The methods share their entropies, whose error can be tenfold too, and isn't in the spread.", "200 °C": {"log10_of_the_rate_per_s": {"ωB97M-V": -24.1, "PBE0-D3(BJ)": -22.1, "r²SCAN-D4": -21.1, "ωB97M(2)": -24.9, "CCSD(T)": -24.8}, "spread_across_methods_in_powers_of_ten": 3.8, "in_ωB97M-V": {"set_by": "the products' parting", "ΔH_kJ_per_mol": 404, "log10_of_the_prefactor_of_exp(−ΔH/RT)_per_s": 20.5}}, "300 °C": {"log10_of_the_rate_per_s": {"ωB97M-V": -16.3, "PBE0-D3(BJ)": -14.7, "r²SCAN-D4": -13.9, "ωB97M(2)": -17.0, "CCSD(T)": -16.9}, "spread_across_methods_in_powers_of_ten": 3.1, "in_ωB97M-V": {"set_by": "the products' parting", "ΔH_kJ_per_mol": 402, "log10_of_the_prefactor_of_exp(−ΔH/RT)_per_s": 20.4}}, "400 °C": {"log10_of_the_rate_per_s": {"ωB97M-V": -10.8, "PBE0-D3(BJ)": -9.5, "r²SCAN-D4": -8.8, "ωB97M(2)": -11.4, "CCSD(T)": -11.3}, "spread_across_methods_in_powers_of_ten": 2.7, "in_ωB97M-V": {"set_by": "the products' parting", "ΔH_kJ_per_mol": 401, "log10_of_the_prefactor_of_exp(−ΔH/RT)_per_s": 20.3}}}, "species": [{"species": "HfBr(NMe2)3", "name": "bromotris(dimethylamido)hafnium", "formula": "C6H18BrHfN3", "spin": "singlet", "starts_relaxed": {"by the learned potential": 32, "by DFT, until clearly higher": 1}, "in_PBE0-D3(BJ)": {"bonds_to_the_centre": [{"ligand": "Br", "count": 1, "distances_Å": {"Hf–Br": 2.546}, "bond_order": 0.84, "relaxed_force_constant_N_per_m": 164, "ligand's_intrinsic_charge_e": -0.45}, {"ligand": "NMe2", "count": 3, "distances_Å": {"Hf–N": 2.007}, "bond_order": 1.03, "relaxed_force_constant_N_per_m": 330, "ligand's_intrinsic_charge_e": -0.27}], "angles_degrees": {"Br–Hf–N": [111], "N–Hf–N": [107, 108]}, "centre's_charge_e": {"intrinsic": 1.27, "Bader": 2.38}, "dipole_moment_D": 3.23, "highest_filled_level_eV": -6.46, "orbital_gap_eV": 6.08, "zero_point_energy_kJ_per_mol": 643.3, "entropy_at_298_K_J_per_mol_K": 568, "strongest_harmonic_infrared_bands_[cm⁻¹,km/mol]": [[984, 335], [1298, 158], [2977, 492], [3019, 204], [3051, 149]], "atoms_Å": "Hf 0.000 0.000 0.000; Br -1.589 1.135 -1.634; C -1.775 -2.245 0.568; N -0.411 -1.956 0.187; C 0.373 -3.143 -0.028; H -2.300 -2.828 -0.200; H -2.349 -1.321 0.711; H -1.824 -2.807 1.511; H 0.428 -3.758 0.880; H -0.054 -3.772 -0.822; H 1.392 -2.881 -0.315; C -0.426 0.280 3.122; N -0.121 0.826 1.826; C 0.096 2.255 1.855; H 0.392 0.457 3.834; H -1.332 0.732 3.549; H -0.582 -0.797 3.055; H 0.313 2.642 0.851; H 0.945 2.526 2.498; H -0.789 2.796 2.218; C 3.078 0.723 -0.004; N 1.904 0.160 -0.614; C 2.149 -0.347 -1.945; H 3.879 -0.023 0.091; H 3.480 1.559 -0.595; H 2.849 1.095 0.996; H 2.502 0.441 -2.624; H 2.897 -1.152 -1.943; H 1.232 -0.758 -2.386"}}, {"species": "HfBr(NMe2)2", "name": "bromobis(dimethylamido)hafnium", "formula": "C4H12BrHfN2", "spin": "doublet", "⟨S²⟩_in_ωB97M-V": 0.752, "starts_relaxed": {"by the learned potential": 32, "by DFT, until clearly higher": 1}, "in_PBE0-D3(BJ)": {"bonds_to_the_centre": [{"ligand": "Br", "count": 1, "distances_Å": {"Hf–Br": 2.52}, "bond_order": 0.95, "relaxed_force_constant_N_per_m": 169, "ligand's_intrinsic_charge_e": -0.41}, {"ligand": "NMe2", "count": 2, "distances_Å": {"Hf–N": 1.999}, "bond_order": 1.07, "relaxed_force_constant_N_per_m": 337, "ligand's_intrinsic_charge_e": -0.27}], "angles_degrees": {"Br–Hf–N": [121], "N–Hf–N": [118]}, "centre's_charge_e": {"intrinsic": 0.95, "Bader": 1.84}, "centre's_intrinsic_spin_population": 1.06, "dipole_moment_D": 3.26, "highest_filled_level_eV": -4.58, "orbital_gap_eV": 3.23, "zero_point_energy_kJ_per_mol": 428.9, "entropy_at_298_K_J_per_mol_K": 495, "strongest_harmonic_infrared_bands_[cm⁻¹,km/mol]": [[982, 196], [1207, 74], [1298, 94], [2987, 347], [3032, 112]], "atoms_Å": "Hf 0.000 0.000 0.000; Br -1.960 -0.844 1.339; C 0.472 2.412 1.663; N 0.862 1.750 0.435; C 1.831 2.511 -0.313; H 1.332 2.562 2.328; H 0.023 3.393 1.464; H -0.266 1.819 2.213; H 2.078 2.016 -1.255; H 1.447 3.509 -0.560; H 2.763 2.645 0.252; C -0.037 -2.206 -1.985; N 0.717 -1.052 -1.541; C 1.916 -0.852 -2.315; H -0.940 -2.342 -1.380; H -0.356 -2.099 -3.029; H 0.554 -3.127 -1.903; H 1.687 -0.660 -3.372; H 2.491 -0.004 -1.937; H 2.568 -1.733 -2.271"}}, {"species": "NMe2", "name": "dimethylaminyl radical", "formula": "C2H6N", "smiles": "C[N]C", "spin": "doublet", "⟨S²⟩_in_ωB97M-V": 0.754}], "run_times": ["search over shapes, conformers and spins, with the learned potential OrbMol-v2, 3 runs (9 to 29 atoms): 11 to 275 s each on 4 vCPUs (AMD EPYC).", "PBE0-D3(BJ) relaxations and vibrations, in the DFT code (29 atoms): 558 s on 16 vCPUs (AMD EPYC).", "single points in four functionals, with PBE0's charges and bond orders, in the DFT code (29 atoms): 229 s on 16 vCPUs (AMD EPYC).", "PBE0-D3(BJ) relaxations and vibrations, in the DFT code (20 atoms): 1,914 s on 8 vCPUs (AMD EPYC).", "single points in four functionals, with PBE0's charges and bond orders, in the DFT code (20 atoms): 458 s on 8 vCPUs (AMD EPYC).", "PBE0-D3(BJ) relaxations and vibrations, in the DFT code (9 atoms): 16 s on 4 vCPUs (AMD EPYC).", "single points in four functionals, with PBE0's charges and bond orders, in the DFT code (9 atoms): 31 s on 4 vCPUs (AMD EPYC).", "PBE0 single points without and with spin–orbit coupling, in the DFT code (29 atoms): 32 s on 16 vCPUs (AMD EPYC).", "CCSD(T) in a triple-zeta basis, and MP2 in a quadruple-zeta one, in the DFT code, 2 runs (20 to 29 atoms): 51 to 61 s each on one H200.", "PBE0 single points without and with spin–orbit coupling, in the DFT code (20 atoms): 137 s on 8 vCPUs (AMD EPYC).", "PBE0 single points without and with spin–orbit coupling, in the DFT code (9 atoms): 23 s on 4 vCPUs (AMD EPYC).", "CCSD(T) in a triple-zeta basis, and MP2 in a quadruple-zeta one, in the DFT code (9 atoms): 28 s on 8 vCPUs (AMD EPYC).", "PBE0-D3(BJ) single points of the two unrelaxed fragments, in the DFT code (20 atoms): 33 s on 8 vCPUs (AMD EPYC)."]}